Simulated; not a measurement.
{"material": "amorphous SiO₂/largely crystalline HfO₂ with an oxide layer of 50% La and 50% Pr", "family": "dipole layers between amorphous silica and largely crystalline hafnia", "design": {"dopant": "Pr", "codopant": "La", "share": 50}, "added_cations_1e14_per_cm2": {"La": 3.63, "Pr": 3.63}, "method": "Learned potentials made this structure. NEP89 quenched the two films, and PET-MAD relaxed them, and then, with every mass set to 25 u, melted the middle of the stack at 5000 K, held it at 3200 K for 4.5 ps, cooled it to 1400 K in 9 ps and then to 100 K, and relaxed it. r²SCAN in our DFT code at 500 eV (PAW, Γ point, dipole correction) then relaxed it for up to 12 steps, towards 0.12 eV/Å. Atoms tagged 0 stayed where the potentials put them, and those tagged 2 moved as one body. The undoped stacks' and crystalline oxides' values were calculated beforehand in our DFT code, with the same PAW files. A threshold shift is the vacuum step of a blank, which is the same stack with a layer of HfO₂, less this stack's. The learned potential is poor for open 4f shells, so it melted La in place of Pr, and only the DFT relaxation tells the two apart. There Pr is trivalent, with its 4f electrons held in the core, so their levels are left out of the gap.", "check_against_measurements": "This method missed its check: for six elements, differences between mean shifts were 0.32 V off, where 0.25 was allowed and predicting no change gives 0.44. That supports a large change's direction, and not its size. The other quantities are unchecked. No measured shift was compared for Pr.", "limits": "There is no silicon channel, gate metal or fixed charge, and the layer was put at the interface by hand. The potentials have no explicit long-range electrostatics. PET-MAD's energies favour large dipoles more than r²SCAN's do, so it probably exaggerates differences between layers. The slab's free faces can set its gap. The melt's height is fixed by an assumed volume for each oxide, which the added thickness mostly repeats.", "note": "This is one small glass. Its step scatters from glass to glass by 0.6 to 1.2 V, depending on the layer, so only the mean of many is a prediction. A state's shares are as our DFT code divides it among the atoms, and another division would give other shares.", "caution": "Some of these results are doubtful; see the notes after them.", "zero_of_the_shifts": "The blank only adds HfO₂ to HfO₂, which should shift nothing, yet its vacuum step lies 0.26 ± 0.05 V from that of the stack with no layer, for an unknown cause. So the zero of these shifts is unsure by about that much, and those from the blank were mostly more negative than the measured ones.", "threshold_shift_of_all_cells_V": {"mean": -0.665, "standard_error": 0.074, "cells": 126, "mean_from_the_stack_with_no_layer": -0.4}, "r2SCAN": {"vacuum_step_hafnia_less_silica_eV": -0.977, "slab_gap_eV": 4.006, "highest_filled_state_shares": {"O": 0.95, "Si": 0.0, "Hf": 0.05, "Pr": 0.0, "La": 0.0}, "lowest_empty_state_shares": {"O": 0.38, "Si": 0.0, "Hf": 0.5, "Pr": 0.09, "La": 0.03}, "threshold_shift_V": -0.848, "largest_force_left_eV_per_angstrom": 0.114, "dopants": {"La": {"effective_coordination_number": 5.85, "oxygen_bond_angstrom": 2.456, "share_of_its_oxygens_on_Si": 0.52, "share_of_its_oxygens_on_Hf": 0.52}, "Pr": {"effective_coordination_number": 5.92, "oxygen_bond_angstrom": 2.433, "share_of_its_oxygens_on_Si": 0.23, "share_of_its_oxygens_on_Hf": 0.82}}, "Si_O_Si_bridges": 42, "oxygens_on_one_Si": 12, "O_O_bonds": 0}, "structure_from_the_learned_potentials": {"cell_angstrom": [10.5, 10.5, 30.0], "elements": "O Si O O O O O O Si Si O O O Si O O O Si O O Si O O O Si Si O Si Si Si Si O O O O O O Si Si O Si O Si O O O O O Si Si O O O Si O O O Si O O Si O Si O O Si Si O O O O O Hf O O O Hf O O O O O O O O O Hf O Hf O O O O O O O Hf O O O O O Hf O Hf O O O Hf O Hf Hf Hf O O O Hf O Hf Hf O O O Hf Hf O Hf O Hf O O Hf O O O Hf O Hf Hf Hf O Hf O O Pr O O O O La Pr La O La Pr O O O La O O Pr O O", "tags": "11000011000111110101000110110001100010001001010111000100100101010110100021211122221122221212212211122111121222221212111121122122212211111212211111111111111111111111", "positions_angstrom": [[4.57, 2.336, 13.98], [0.801, 1.145, 9.591], [7.84, 9.416, 5.957], [8.157, 5.403, 7.747], [1.144, 0.239, 6.204], [3.814, 4.537, 5.945], [6.868, 9.023, 10.57], [6.586, 0.985, 10.105], [5.002, 1.686, 6.48], [2.759, 5.348, 6.907], [5.724, 2.92, 5.734], [7.583, 10.414, 14.98], [4.374, 9.944, 10.057], [8.863, 9.561, 14.317], [6.402, 4.941, 12.618], [7.66, 6.971, 11.742], [7.448, 3.324, 9.255], [9.989, 3.572, 11.301], [1.737, 1.59, 8.326], [10.174, 0.014, 14.563], [8.158, 5.497, 6.119], [0.932, 2.723, 6.006], [3.029, 6.828, 6.326], [9.371, 4.652, 10.223], [3.532, 7.363, 12.696], [9.995, 9.21, 9.01], [9.535, 8.59, 10.458], [3.362, 2.983, 14.797], [6.322, 9.556, 6.523], [4.019, 7.942, 6.941], [8.679, 4.283, 8.797], [5.556, 5.824, 10.194], [0.573, 4.378, 12.229], [1.177, 5.092, 6.806], [6.14, 9.698, 8.141], [0.122, 8.522, 5.961], [3.587, 0.39, 12.408], [4.744, 5.787, 8.803], [5.435, 4.437, 6.188], [9.903, 0.354, 9.059], [6.168, 6.215, 11.644], [5.652, 0.36, 5.863], [0.051, 3.935, 6.584], [3.949, 3.783, 16.069], [9.838, 3.474, 7.979], [5.219, 3.055, 10.552], [8.956, 8.503, 7.997], [1.761, 0.144, 10.481], [3.144, 10.033, 11.135], [6.107, 2.41, 9.392], [4.578, 7.365, 8.378], [5.369, 8.294, 6.11], [9.338, 4.465, 5.63], [8.174, 8.508, 11.371], [8.583, 6.984, 5.719], [2.973, 9.179, 6.851], [0.332, 2.392, 10.52], [1.333, 9.26, 6.808], [5.412, 1.902, 8.025], [2.247, 3.927, 14.023], [9.041, 8.372, 6.375], [9.001, 8.06, 14.927], [1.845, 1.586, 6.706], [8.447, 9.368, 12.714], [5.596, 4.886, 7.75], [1.597, 5.226, 13.198], [5.957, 10.022, 9.702], [3.397, 1.702, 6.297], [2.86, 8.516, 11.744], [3.217, 5.222, 8.49], [0.969, 8.95, 8.364], [6.674, 5.241, 5.49], [6.482, 7.794, 24.084], [9.532, 4.484, 15.081], [10.438, 6.056, 24.458], [10.048, 8.253, 18.524], [6.437, 10.232, 16.579], [1.202, 9.761, 20.277], [2.38, 9.552, 24.505], [5.185, 9.543, 24.454], [2.699, 4.296, 22.681], [10.48, 4.307, 22.494], [6.812, 7.653, 19.717], [2.015, 8.779, 16.426], [2.381, 6.046, 24.499], [7.955, 0.797, 22.693], [6.481, 0.795, 24.081], [7.627, 9.548, 24.51], [5.667, 3.437, 17.129], [10.486, 0.798, 22.497], [9.1, 9.23, 20.913], [10.431, 2.559, 24.448], [2.705, 0.797, 22.69], [7.002, 3.922, 15.728], [5.236, 7.788, 22.496], [7.958, 7.801, 22.7], [4.938, 4.068, 20.277], [10.387, 2.45, 16.663], [1.295, 6.195, 20.188], [5.228, 4.293, 22.488], [2.375, 2.551, 24.5], [1.096, 2.99, 20.026], [0.303, 7.921, 20.449], [4.046, 9.455, 20.79], [7.971, 1.794, 19.612], [10.488, 7.813, 22.505], [6.757, 0.041, 19.061], [7.952, 4.303, 22.688], [3.819, 6.046, 22.971], [7.622, 2.548, 24.499], [9.07, 6.051, 22.984], [1.231, 4.3, 24.077], [10.477, 4.7, 20.34], [5.234, 0.79, 22.493], [5.577, 6.553, 16.051], [5.184, 6.039, 24.45], [8.251, 9.117, 19.164], [7.363, 8.613, 17.31], [4.906, 7.745, 20.312], [3.656, 7.438, 16.415], [5.18, 2.546, 24.446], [0.881, 6.264, 14.145], [7.678, 2.845, 18.0], [1.237, 7.801, 24.088], [1.232, 0.8, 24.082], [4.195, 5.95, 20.799], [3.821, 9.547, 22.976], [7.627, 6.044, 24.508], [9.065, 2.552, 22.974], [8.264, 5.986, 16.974], [10.437, 9.559, 24.468], [3.815, 2.547, 22.97], [9.114, 2.802, 20.817], [2.324, 1.818, 15.371], [4.556, 7.627, 18.296], [6.562, 6.729, 17.781], [9.233, 0.423, 18.7], [6.477, 4.296, 24.076], [1.627, 1.217, 20.699], [9.074, 9.552, 22.988], [2.706, 7.799, 22.692], [8.963, 3.96, 16.928], [6.204, 2.523, 20.281], [9.282, 6.211, 20.869], [3.172, 10.229, 14.523], [5.124, 7.243, 12.344], [10.31, 4.705, 18.256], [4.778, 9.43, 16.017], [8.933, 2.897, 12.332], [7.578, 5.933, 14.599], [4.616, 0.855, 19.457], [6.28, 2.607, 12.47], [5.503, 1.448, 17.103], [1.965, 3.563, 17.737], [0.241, 6.89, 16.261], [3.549, 2.404, 20.932], [2.264, 1.09, 18.743], [6.001, 4.948, 18.657], [0.002, 2.429, 14.335], [2.36, 6.013, 16.825], [3.451, 7.783, 14.259], [0.662, 10.407, 17.579], [4.092, 3.314, 18.632], [2.812, 5.938, 12.376]]}, "structure_after_r2SCAN": {"cell_angstrom": [10.5, 10.5, 30.0], "elements": "O Si O O O O O O Si Si O O O Si O O O Si O O Si O O O Si Si O Si Si Si Si O O O O O O Si Si O Si O Si O O O O O Si Si O O O Si O O O Si O O Si O Si O O Si Si O O O O O Hf O O O Hf O O O O O O O O O Hf O Hf O O O O O O O Hf O O O O O Hf O Hf O O O Hf O Hf Hf Hf O O O Hf O Hf Hf O O O Hf Hf O Hf O Hf O O Hf O O O Hf O Hf Hf Hf O Hf O O Pr O O O O La Pr La O La Pr O O O La O O Pr O O", "tags": "11000011000111110101000110110001100010001001010111000100100101010110100021211122221122221212212211122111121222221212111121122122212211111212211111111111111111111111", "positions_angstrom": [[4.44, 2.386, 13.819], [0.776, 1.173, 9.58], [7.84, 9.416, 5.957], [8.157, 5.403, 7.747], [1.144, 0.239, 6.204], [3.814, 4.537, 5.945], [6.841, 9.051, 10.551], [6.568, 1.008, 10.103], [5.002, 1.686, 6.48], [2.759, 5.348, 6.907], [5.724, 2.92, 5.734], [7.587, 10.633, 14.817], [4.341, 9.992, 9.967], [8.866, 9.725, 14.225], [6.371, 5.021, 12.573], [7.635, 7.05, 11.76], [7.448, 3.324, 9.255], [9.967, 3.631, 11.246], [1.737, 1.59, 8.326], [10.204, 0.145, 14.479], [8.158, 5.497, 6.119], [0.932, 2.723, 6.006], [3.029, 6.828, 6.326], [9.352, 4.725, 10.193], [3.471, 7.428, 12.562], [9.995, 9.21, 9.01], [9.526, 8.584, 10.444], [3.288, 3.082, 14.664], [6.322, 9.556, 6.523], [4.019, 7.942, 6.941], [8.679, 4.283, 8.797], [5.607, 5.848, 10.152], [0.519, 4.466, 12.162], [1.177, 5.092, 6.806], [6.14, 9.698, 8.141], [0.122, 8.522, 5.961], [3.563, 0.319, 12.339], [4.744, 5.787, 8.803], [5.435, 4.437, 6.188], [9.903, 0.354, 9.059], [6.143, 6.286, 11.604], [5.652, 0.36, 5.863], [0.051, 3.935, 6.584], [3.925, 3.974, 15.837], [9.838, 3.474, 7.979], [5.196, 3.099, 10.511], [8.956, 8.503, 7.997], [1.713, 0.171, 10.464], [3.107, 10.024, 11.044], [6.096, 2.427, 9.387], [4.578, 7.365, 8.378], [5.369, 8.294, 6.11], [9.338, 4.465, 5.63], [8.161, 8.574, 11.344], [8.583, 6.984, 5.719], [2.973, 9.179, 6.851], [0.302, 2.441, 10.476], [1.333, 9.26, 6.808], [5.412, 1.902, 8.025], [2.128, 4.008, 13.943], [9.041, 8.372, 6.375], [8.996, 8.244, 14.853], [1.845, 1.586, 6.706], [8.46, 9.5, 12.63], [5.596, 4.886, 7.75], [1.527, 5.339, 13.128], [5.932, 10.056, 9.688], [3.397, 1.702, 6.297], [2.798, 8.478, 11.512], [3.217, 5.222, 8.49], [0.969, 8.95, 8.364], [6.674, 5.241, 5.49], [6.393, 8.141, 23.799], [9.476, 4.648, 14.899], [10.349, 6.402, 24.172], [9.962, 8.516, 18.248], [6.345, 10.474, 16.368], [1.07, 10.091, 19.944], [2.291, 9.898, 24.219], [5.096, 9.89, 24.168], [2.609, 4.643, 22.395], [10.39, 4.654, 22.209], [6.724, 7.923, 19.482], [1.904, 8.916, 16.263], [2.292, 6.393, 24.213], [7.865, 1.144, 22.408], [6.391, 1.142, 23.795], [7.537, 9.895, 24.225], [5.627, 3.684, 16.92], [10.396, 1.145, 22.212], [9.0, 9.554, 20.635], [10.341, 2.906, 24.163], [2.615, 1.143, 22.404], [6.976, 4.066, 15.502], [5.146, 8.135, 22.21], [7.868, 8.148, 22.414], [4.883, 4.403, 20.023], [10.291, 2.619, 16.518], [1.214, 6.514, 19.931], [5.139, 4.64, 22.202], [2.285, 2.898, 24.214], [0.989, 3.283, 19.773], [0.215, 8.233, 20.179], [3.936, 9.809, 20.498], [7.876, 2.029, 19.412], [10.398, 8.159, 22.219], [6.64, 0.275, 18.817], [7.862, 4.649, 22.402], [3.73, 6.392, 22.686], [7.532, 2.895, 24.214], [8.98, 6.398, 22.698], [1.142, 4.647, 23.792], [10.398, 5.024, 20.057], [5.145, 1.137, 22.207], [5.496, 6.706, 15.857], [5.094, 6.386, 24.164], [8.152, 9.383, 18.89], [7.26, 8.845, 17.054], [4.824, 8.091, 20.048], [3.586, 7.585, 16.217], [5.09, 2.893, 24.161], [0.831, 6.419, 14.033], [7.597, 3.103, 17.829], [1.147, 8.148, 23.802], [1.142, 1.147, 23.797], [4.126, 6.293, 20.527], [3.731, 9.894, 22.691], [7.537, 6.391, 24.223], [8.975, 2.898, 22.689], [8.184, 6.181, 16.796], [10.347, 9.906, 24.183], [3.726, 2.894, 22.684], [9.017, 3.128, 20.536], [2.267, 1.946, 15.318], [4.474, 7.882, 18.055], [6.489, 6.978, 17.565], [9.086, 0.683, 18.398], [6.387, 4.642, 23.79], [1.571, 1.538, 20.429], [8.984, 9.898, 22.703], [2.616, 8.146, 22.407], [8.903, 4.15, 16.732], [6.12, 2.82, 20.05], [9.199, 6.538, 20.568], [2.977, 10.331, 14.438], [5.074, 7.307, 12.256], [10.292, 5.019, 17.958], [4.71, 9.653, 15.786], [8.898, 2.954, 12.257], [7.584, 6.122, 14.428], [4.55, 1.212, 19.211], [6.249, 2.689, 12.456], [5.431, 1.702, 16.895], [1.915, 3.766, 17.482], [0.181, 7.055, 16.211], [3.441, 2.743, 20.661], [2.228, 1.392, 18.49], [5.963, 5.208, 18.444], [-0.058, 2.567, 14.207], [2.341, 6.156, 16.67], [3.36, 7.935, 14.092], [0.6, 10.653, 17.408], [4.044, 3.602, 18.394], [2.785, 5.974, 12.306]]}, "notes_on_the_results": {"known_limit": "Where our DFT code holds a lanthanide's 4f shell in the core, it uses pslibrary's PAW files with an added f projector. That projector was set by agreement with VASP, so a repeat in VASP isn't wholly independent. "}, "run_times": ["melt and quench of 2 cells with the learned potential PET-MAD, 64 runs (164 atoms): 2,612 to 6,873 s each on 4 vCPUs (AMD EPYC, Intel Xeon).", "r²SCAN relaxation in our DFT code, 126 runs (164 atoms): 172 to 1,145 s each on 16 vCPUs (AMD EPYC, Intel Xeon).", "HSE06 single point in our DFT code, 4 runs (164 atoms): 485 to 807 s each on 16 vCPUs (AMD EPYC, Intel Xeon)."]}